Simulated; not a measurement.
{"formula": "CuIn5Te8", "space_group": "C2", "property": "band gap", "method": {"name": "HSE06, without phonons or spin–orbit coupling, but for the values that name the coupling", "program": "dft", "known_error": "In our tests on 80 compounds of Cu or Ag, HSE06 missed the measured gap by 0.35 eV on average, and was usually too narrow."}, "notes": ["The change that spin–orbit coupling makes to the gap is from HSE06 made self-consistent with it."], "caution": "The crystal's structure or ground state is in some doubt; see the notes after the results.", "structure": {"cell": {"a": 8.762, "b": 12.396, "c": 8.753, "beta": 90.08}, "sites": [["Cu", "2a", 0, 0, 0], ["In", "2a", 0, 0.4883, 0], ["In", "2b", 0, 0.0085, 0.5], ["In", "2b", 0, 0.498, 0.5], ["In", "4c", 0.2384, 0.2486, 0.7585], ["Te", "4c", 0.0242, 0.6371, 0.7525], ["Te", "4c", 0.0275, 0.1271, 0.2319], ["Te", "4c", 0.2306, 0.8715, 0.9768], ["Te", "4c", 0.2476, 0.8598, 0.5271]], "relaxed_in": "r²SCAN+rVV10", "starting_structure": "a calculated one from the Materials Project"}, "values": {"band_gap_eV": 0.97, "gap_type": "direct", "valence_top_at": "Γ", "conduction_bottom_at": "Γ", "least_direct_gap_eV": 0.97, "band_gap_with_spin_orbit_eV": 0.78, "least_direct_gap_with_spin_orbit_eV": 0.78}, "measured": ["Measured on CuIn5Te8 (alloy, I-42m): band gap 0.94 eV (UV-vis absorption)."], "ground_state": {"method": "r²SCAN+rVV10", "program": "dft", "energy_above_hull_meV_per_atom": 0, "band_gap_eV": 0.54, "band_gap_with_spin_orbit_eV": 0.41, "magnetic_order": "none"}, "notes_on_the_results": {"notes": ["The remaining notes are on the crystal's structure and ground state.", "Only estimates put some other structures of this formula higher, so one may still be lower. They rest partly on a stored DFT result in the DFT code's r²SCAN, shifted by a fit to the scale of the DFT code's r²SCAN+rVV10, and partly on a structure that a learned potential relaxed, and DFT didn't."]}, "run_times": {"this_property": ["HSE06 single point with band energies (14 atoms, 45 k-points, bands at 5 k-points): 70 s on 32 vCPUs (AMD EPYC).", "HSE06 single point (14 atoms, 45 k-points): 2.7 min on 32 vCPUs (AMD EPYC).", "HSE06 single point (14 atoms, 8 k-points): 17 s on 16 vCPUs (AMD EPYC).", "HSE06+SOC single point (14 atoms, 8 k-points): 2.5 min on 16 vCPUs (AMD EPYC).", "Together these used 2.8 vCPU-hours."]}}